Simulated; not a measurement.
{"formula": "Sr2ScGaO5", "space_group": "Ima2", "property": "point defect", "of": {"defect": "Zr on Sc's site"}, "method": {"name": "r²SCAN supercell at one k-point, searched from several starting structures in PBEsol, relaxed in VASP, given its energies by single points in our DFT code, corrected for its size, and set against HSE06's band edges", "program": "VASP 6.6.1 for the supercells' structures, with our DFT code for their energies, our DFT code for the band edges and the permittivity, and pydefect 0.10.1 for the correction", "known_error": "Twenty donors' levels were 0.15 eV from measured ones on average, but the seven deeper than 0.1 eV were 0.4 off and the worst 1.4; formation energies were 0.5 eV off for Schottky and Frenkel pairs, nearly all in halides, and a like calculation of neutral oxygen vacancies was 0.8 eV off. All those tests but the oxygen vacancies' had VASP's energies for the supercells, and not our DFT code's. The cells weren't relaxed again in our DFT code, which would usually change the energies only slightly."}, "notes": ["Charges from +1 to −1 were calculated, in a supercell of 90 atoms whose images lie 11.8 Å apart. There, at one mean-value k-point, away from Γ, VASP relaxed eleven defect structures with PBEsol, and then, with r²SCAN, the best at each charge that the defect held. A relaxation stops, often at its first step in the second functional, once it is predicted to gain under 4 meV more in the first or 8 meV in the second, and that gain is counted. One that runs out of steps may have up to 50 meV left. The size correction (after Kumagai and Oba) uses a static permittivity of 12 to 21 by axis.", "Each charge's spin was chosen at a k-point that splits degenerate levels, and in PBEsol unless another came close there, so a higher one may be the true one. Only the nearest neighbours are listed, so longer bonds may be left out. HSE06 often makes so wide a gap too narrow, by a few tenths of an eV or, in the widest, by over 2 eV, so levels may lie further from one edge or both than is given, and one just inside the true gap may be missed. The edges' error also passes into the formation energies of charged states, and of those with a shallow or localised carrier.", "The remaining notes are on the crystal's structure and ground state.", "The gap in r²SCAN is typically 20 to 30% too narrow, by our tests."], "caution": "Some of these results are doubtful; see the notes after them.", "values": {"host_band_gap_eV": 4.5, "stable_charges": [1], "further_charges_may_be_stable": true, "transition_levels": [], "formation_energy_with_fermi_level_at_valence_band_top_eV": {"+1": -2.85}, "formation_energy_with_fermi_level_in_mid_gap_eV": -0.59, "growth_for_these_energies": {"favours_the_defect": "most", "chemical_potentials_from_elements_at_0_K_eV": {"Zr": -4.44, "Sc": -4.38}, "in_equilibrium_with": ["solid Sr₄Ga₂O₇ (structure by analogy)", "solid Sr₂Ga₂O₅ from the Materials Project", "solid SrGa₄ from the Materials Project", "solid SrZrO₃ from the Materials Project"]}}, "structure": {"cell": {"a": 15.112, "b": 5.925, "c": 5.697}, "sites": [["Sr", "8c", 0.1116, 0.0205, 0], ["Sc", "4a", 0, 0, 0.4937], ["Ga", "4b", 0.25, 0.5722, 0.0238], ["O", "4b", 0.25, 0.6592, 0.3447], ["O", "8c", 0.012, 0.7465, 0.2459], ["O", "8c", 0.1441, 0.0663, 0.4721]], "relaxed_in": "r²SCAN", "starting_structure": "a calculated one from the Materials Project"}, "ground_state": {"method": "r²SCAN", "program": "our DFT code", "energy_above_hull_meV_per_atom": 0, "magnetic_order": "none"}, "notes_on_the_results": {"notes": ["Aligned by the mean electrostatic potential, HSE06's valence-band top lies 0.76 eV below r²SCAN's, and its conduction-band bottom 0.33 eV above r²SCAN's, whose gap is 3.41 eV with the supercell's settings. Unless it is said below, a deep level stays put while those edges move, so its depth changes by that edge's shift.", "The formation energies and levels are from single points in our DFT code with r²SCAN, at the same k-point, on the structures that VASP relaxed: the perfect cell's and the defect's at charges of +1 and −1, and also as the trapped electron distorts it. The elements' energies are our DFT code's too, as the chemical potentials are. The structures, the spins, the orbitals that decide which states count and the relaxation that follows a capture are VASP's. So are r²SCAN's own gap and band edges above.", "At a charge of +1, it has 6 O at 2.05 to 2.19 Å, where Sc had 6 O at 2.06 to 2.22 Å. At a charge of −1, it has 6 O at 2.03 to 2.25 Å, where Sc had 6 O at 2.06 to 2.22 Å, and one Ga atom has moved 1.0 Å off its site.", "The following capture's numbers are only for information, and aren't settled, since the energy of one of its two charges isn't. At a charge of 0 the defect can capture a hole from the valence-band top, which frees 4.08 eV. The atoms then move, by 4.1 amu^½ Å in mass-weighted distance, and give 1.81 eV to phonons, so the emission peaks at 2.27 eV. Of that relaxation, 0.36 eV is the correction for the cell's size, mostly for the ions' polarisation beyond it. The motion and its forces are only those within the cell. By the forces that set off that motion, the phonons' mean energy is 53 meV, and so the Huang–Rhys factor is 34. That makes the band 0.73 eV wide at half its height in the cold, and 0.83 eV at 300 K. The two states' parabolas cross 0.71 eV up, which is the classical barrier to capture without light. Any error in HSE06's gap passes into these energies. This capture is at the level (+1/0), 4.08 eV above the valence-band top and 0.42 eV below the conduction-band bottom. That isn't among the levels above, since the state at a charge of 0 misses being stable by 0.08 eV where it comes nearest. In that state the electron traps itself. 33% of its orbital is on one Ga, with 42% in all on three O nearby. The Ga's 4 bonds to O, of 1.82 to 1.89 Å, lengthen by between 0.07 and 0.17 Å. The Ga moves 0.38 Å relative to those neighbours.", "Where Zr has a partly filled d or f shell, its levels are less sure, since r²SCAN misplaces such a shell. At a charge of −1 the extra electrons spread widely from each of the search's usual starting structures that settled in PBEsol, whose conduction band lies too low. So four distorted starting structures were relaxed again at a k-point where that band lies 0.40 eV higher. The lowest structure that kept those electrons localised was relaxed in r²SCAN at the usual k-point, and kept them there too.", "At a charge of −1, but for the move of the conduction-band bottom to HSE06's, electrons are bound hardly more deeply than in the perfect crystal, if at all, and may lie on the host. So that charge isn't counted. Whether a charge more negative than +1 is stable isn't known, since that turns on an energy that this method can't give.", "These numbers aren't settled, and are only for information. With the Fermi level at the valence-band top, the formation energy came out at 1.24 eV at a charge of 0 and 5.16 eV at −1. Counted from the valence-band top, the runs put the level (+1/−1) at 4.00 eV.", "O₂ is taken as no richer than at 1000 K and 1 bar, and all else is at 0 K. With the Fermi level less than 2.85 eV above the valence-band top its energy is below zero, so it would form until it had pushed the Fermi level back."]}, "run_times": {"this_property": ["Our DFT code, r²SCAN single point (18 atoms, 32 k-points): 11 s on 4 vCPUs (AMD EPYC).", "Our DFT code, HSE06 single point (18 atoms, 32 k-points): 54 s on 16 vCPUs (AMD EPYC).", "Our DFT code, r²SCAN single point with band energies (18 atoms, 75 k-points, bands at 4 k-points): 16 s on 4 vCPUs (AMD EPYC).", "Our DFT code, r²SCAN DFPT Γ-point phonons, permittivity and Born charges with their ground state (18 atoms, 32 k-points, further k-points of its own for the field's response): 6.7 min on 4 vCPUs (AMD EPYC 7R43).", "pydefect, finite-size charge corrections, 16 runs: 2 to 3 s each on 4 vCPUs, summing to 37 s.", "Our DFT code, r²SCAN single point, 4 runs (90 atoms, 1 k-point): from 76 s to 2.3 min (charged cell) on 4 vCPUs (Intel Xeon), summing to 7.2 min.", "Our DFT code, r²SCAN single point with band energies (18 atoms, 75 k-points, bands at 15 k-points): 19 s on 4 vCPUs (Intel Xeon).", "Its runs, timed or not, include those on the perfect crystal, and any on an element, but not those behind its hull of competing phases."]}}